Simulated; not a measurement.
{"material": "amorphous Y₀.₆Dy₀.₄O₁.₅ on 4H-SiC", "family": "amorphous insulators on GaN and silicon carbide", "design": {"channel": "4H-SiC", "host": "Y", "guest": "Dy", "share": 0.4, "nitrogen": 0}, "what": "one periodic stack of amorphous Y₀.₆Dy₀.₄O₁.₅ and 4H-SiC(0001), with two interfaces", "formula": "Dy15Y23C120H24O69Si120", "method": "Quenched from the melt with the learned potential PET-MAD, and partly relaxed in r²SCAN (our DFT code) with the channel's inner planes held. The barriers use this stack's line-up, HSE06 edges for the channel, and dielectric-dependent PBE0 edges for the vibrating glass. The channel is two mirrored halves, whose backs are capped with hydrogen and face each other across a gap.", "check_against_measurements": {"summary": "Barriers for holes were compared with 18 photoemission values from three groups, mostly of simple oxides on GaN. A change of insulator within one group's values was 0.63 eV off, against 1.03 eV for predicting no change, but among the metal oxides alone it was hardly better than predicting no change. Barriers for electrons failed the same check (1.6 eV off, no better than no change), and oxynitrides, the interface's own dipole and the other properties are unchecked.", "properties": {"barrier for holes": {"bar": "missed, with an error in a change of 0.63 eV, where 0.5 was allowed and predicting no change gives 1.03", "least_change_taken_as_resolved": "0.65 eV"}}, "failed": {"barrier for electrons": "an error in a change of 1.63 eV, against a bar of 0.50 and 1.60 for predicting no change"}}, "known_limit": "Against 12 measured cases on GaN and SiC, ten of this method's conduction edges were within about 0.8 eV, as often high as low. MgO's was about 3 eV too low, and that of an oxide of Al and Ti 1.5 eV too high. So a change in the barrier for electrons between insulators was no better than predicting none. Where our DFT code holds a lanthanide's 4f shell in the core, it uses pslibrary's PAW files with an added f projector. That projector was set by agreement with VASP, so a repeat in VASP isn't wholly independent.", "caveats": ["The learned potential treated Dy as Y. DFT has Dy with its 4f shell in the core, so the edges leave out any 4f levels.", "By our own rule, a cell is partly crystallised if its cations' strongest Bragg peak is over half a perfect crystal's. Glassy ones have 0.15 to 0.4 of it, and some lie between.", "The hybrid's gaps of these glasses can miss those of real films by about 2 eV either way. Silica's is 9.9 eV against a measured 8.9 (Afanas'ev and Stesmans, 2000), and MgO's barriers on GaN are 2.3 eV for holes and 0.1 for electrons, against a measured 1.2 and 2.8 (Supardan and colleagues, 2019)."], "caution": "Some of these results are doubtful; see the notes after them.", "quench_ps": 13.8, "partly_crystallised": false, "strongest_bragg_peak_of_the_cations": 0.377, "barriers_ev": {"electrons": -0.337, "holes": 2.696}, "r2scan_gap_at_one_k_point_ev": 1.674, "largest_force_left_ev_angstrom": 0.09, "structure_from_learned_potential": {"lattice_angstrom": [[9.228, 5.328, 0.0], [-9.228, 5.328, 0.0], [0.0, 0.0, 47.539]], "sites_fractional": [["Si", 0.999, 0.5031, 0.5774], ["Si", 0.1672, 0.8335, 0.576], ["Si", 0.9961, 0.9959, 0.5769], ["Si", 0.1659, 0.3324, 0.5774], ["Si", 0.3295, 0.6646, 0.5774], ["Si", 0.3317, 0.167, 0.5777], ["Si", 0.498, 0.499, 0.5762], ["Si", 0.6675, 0.839, 0.5763], ["Si", 0.5029, 0.001, 0.5776], ["Si", 0.6689, 0.3304, 0.5766], ["Si", 0.8247, 0.662, 0.5759], ["Si", 0.8381, 0.1697, 0.5765], ["C", 0.1662, 0.6669, 0.5633], ["C", 0.3354, 0.0021, 0.5642], ["C", 0.1651, 0.1651, 0.564], ["C", 0.3315, 0.4989, 0.5637], ["C", 0.4971, 0.8327, 0.5639], ["C", 0.4998, 0.3323, 0.564], ["C", 0.6621, 0.6681, 0.5631], ["C", 0.8343, 0.0014, 0.5629], ["C", 0.6679, 0.1645, 0.5633], ["C", 0.832, 0.4987, 0.5631], ["C", 0.9974, 0.8301, 0.5635], ["C", 0.0024, 0.3374, 0.5638], ["Si", 0.1665, 0.6665, 0.5237], ["Si", 0.334, 0.0007, 0.524], ["Si", 0.1664, 0.1665, 0.524], ["Si", 0.3328, 0.4998, 0.5238], ["Si", 0.4992, 0.8332, 0.5239], ["Si", 0.4997, 0.3329, 0.5239], ["Si", 0.6657, 0.667, 0.5235], ["Si", 0.8336, 0.0002, 0.5235], ["Si", 0.6667, 0.166, 0.5237], ["Si", 0.8333, 0.4996, 0.5236], ["Si", 0.9995, 0.8327, 0.5237], ["Si", 0.0005, 0.3343, 0.5239], ["C", 0.1667, 0.5, 0.5104], ["C", 0.3333, 0.8333, 0.5104], ["C", 0.1667, 1.0, 0.5104], ["C", 0.3333, 0.3333, 0.5104], ["C", 0.5, 0.6667, 0.5104], ["C", 0.5, 0.1667, 0.5104], ["C", 0.6667, 0.5, 0.5104], ["C", 0.8333, 0.8333, 0.5104], ["C", 0.6667, 1.0, 0.5104], ["C", 0.8333, 0.3333, 0.5104], ["C", 0.0, 0.6667, 0.5104], ["C", 0.0, 0.1667, 0.5104], ["Si", 0.1667, 0.5, 0.4705], ["Si", 0.3333, 0.8333, 0.4705], ["Si", 0.1667, 1.0, 0.4705], ["Si", 0.3333, 0.3333, 0.4705], ["Si", 0.5, 0.6667, 0.4705], ["Si", 0.5, 0.1667, 0.4705], ["Si", 0.6667, 0.5, 0.4705], ["Si", 0.8333, 0.8333, 0.4705], ["Si", 0.6667, 1.0, 0.4705], ["Si", 0.8333, 0.3333, 0.4705], ["Si", 0.0, 0.6667, 0.4705], ["Si", 0.0, 0.1667, 0.4705], ["C", 0.1667, 0.6667, 0.4573], ["C", 0.3333, 0.0, 0.4573], ["C", 0.1667, 0.1667, 0.4573], ["C", 0.3333, 0.5, 0.4573], ["C", 0.5, 0.8333, 0.4573], ["C", 0.5, 0.3333, 0.4573], ["C", 0.6667, 0.6667, 0.4573], ["C", 0.8333, 0.0, 0.4573], ["C", 0.6667, 0.1667, 0.4573], ["C", 0.8333, 0.5, 0.4573], ["C", 0.0, 0.8333, 0.4573], ["C", 0.0, 0.3333, 0.4573], ["Si", 0.1667, 0.6667, 0.4176], ["Si", 0.3333, 0.0, 0.4176], ["Si", 0.1667, 0.1667, 0.4176], ["Si", 0.3333, 0.5, 0.4176], ["Si", 0.5, 0.8333, 0.4176], ["Si", 0.5, 0.3333, 0.4176], ["Si", 0.6667, 0.6667, 0.4176], ["Si", 0.8333, 0.0, 0.4176], ["Si", 0.6667, 0.1667, 0.4176], ["Si", 0.8333, 0.5, 0.4176], ["Si", 0.0, 0.8333, 0.4176], ["Si", 0.0, 0.3333, 0.4176], ["C", 1.0, 0.5, 0.4044], ["C", 0.1667, 0.8333, 0.4044], ["C", 0.0, 0.0, 0.4044], ["C", 0.1667, 0.3333, 0.4044], ["C", 0.3333, 0.6667, 0.4044], ["C", 0.3333, 0.1667, 0.4044], ["C", 0.5, 0.5, 0.4044], ["C", 0.6667, 0.8333, 0.4044], ["C", 0.5, 1.0, 0.4044], ["C", 0.6667, 0.3333, 0.4044], ["C", 0.8333, 0.6667, 0.4044], ["C", 0.8333, 0.1667, 0.4044], ["Si", 1.0, 0.5, 0.3646], ["Si", 0.1667, 0.8333, 0.3646], ["Si", 0.0, 0.0, 0.3646], ["Si", 0.1667, 0.3333, 0.3646], ["Si", 0.3333, 0.6667, 0.3646], ["Si", 0.3333, 0.1667, 0.3646], ["Si", 0.5, 0.5, 0.3646], ["Si", 0.6667, 0.8333, 0.3646], ["Si", 0.5, 1.0, 0.3646], ["Si", 0.6667, 0.3333, 0.3646], ["Si", 0.8333, 0.6667, 0.3646], ["Si", 0.8333, 0.1667, 0.3646], ["C", 0.1667, 0.6667, 0.3513], ["C", 0.3333, 0.0, 0.3513], ["C", 0.1667, 0.1667, 0.3513], ["C", 0.3333, 0.5, 0.3513], ["C", 0.5, 0.8333, 0.3513], ["C", 0.5, 0.3333, 0.3513], ["C", 0.6667, 0.6667, 0.3513], ["C", 0.8333, 0.0, 0.3513], ["C", 0.6667, 0.1667, 0.3513], ["C", 0.8333, 0.5, 0.3513], ["C", 0.0, 0.8333, 0.3513], ["C", 0.0, 0.3333, 0.3513], ["H", 0.1667, 0.6667, 0.3288], ["H", 0.3333, 0.0, 0.3288], ["H", 0.1667, 0.1667, 0.3288], ["H", 0.3333, 0.5, 0.3288], ["H", 0.5, 0.8333, 0.3288], ["H", 0.5, 0.3333, 0.3288], ["H", 0.6667, 0.6667, 0.3288], ["H", 0.8333, 0.0, 0.3288], ["H", 0.6667, 0.1667, 0.3288], ["H", 0.8333, 0.5, 0.3288], ["H", 0.0, 0.8333, 0.3288], ["H", 0.0, 0.3333, 0.3288], ["Si", 0.0001, 0.4981, 0.999], ["Si", 0.1654, 0.8324, 0.9992], ["Si", 0.0017, 0.0068, 0.0], ["Si", 0.1645, 0.336, 0.0002], ["Si", 0.3336, 0.6703, 0.9976], ["Si", 0.335, 0.169, 0.9978], ["Si", 0.4923, 0.4976, 0.0014], ["Si", 0.6684, 0.8273, 0.9998], ["Si", 0.5, 0.002, 0.9992], ["Si", 0.6694, 0.3427, 0.0004], ["Si", 0.8404, 0.671, 0.0015], ["Si", 0.8277, 0.1605, 0.0011], ["C", 0.1661, 0.6664, 0.0125], ["C", 0.3331, 0.0009, 0.0118], ["C", 0.1705, 0.1711, 0.0127], ["C", 0.3298, 0.5035, 0.0135], ["C", 0.5026, 0.8352, 0.0118], ["C", 0.4984, 0.3332, 0.0133], ["C", 0.6665, 0.6624, 0.0134], ["C", 0.8311, 0.9967, 0.0138], ["C", 0.6647, 0.1699, 0.0127], ["C", 0.8375, 0.503, 0.0136], ["C", 0.0034, 0.8393, 0.0136], ["C", 0.9954, 0.3301, 0.0131], ["Si", 0.1666, 0.6664, 0.0524], ["Si", 0.3332, 0.0003, 0.0523], ["Si", 0.1679, 0.1675, 0.0526], ["Si", 0.3324, 0.5009, 0.0529], ["Si", 0.5002, 0.8336, 0.0523], ["Si", 0.4992, 0.3328, 0.053], ["Si", 0.6666, 0.666, 0.0531], ["Si", 0.8329, 0.9992, 0.0532], ["Si", 0.666, 0.1671, 0.0528], ["Si", 0.8344, 0.5005, 0.0531], ["Si", 0.001, 0.8346, 0.053], ["Si", 0.9993, 0.333, 0.0529], ["C", 0.1667, 0.5, 0.0661], ["C", 0.3333, 0.8333, 0.0661], ["C", 0.1667, 1.0, 0.0661], ["C", 0.3333, 0.3333, 0.0661], ["C", 0.5, 0.6667, 0.0661], ["C", 0.5, 0.1667, 0.0661], ["C", 0.6667, 0.5, 0.0661], ["C", 0.8333, 0.8333, 0.0661], ["C", 0.6667, 1.0, 0.0661], ["C", 0.8333, 0.3333, 0.0661], ["C", 0.0, 0.6667, 0.0661], ["C", 0.0, 0.1667, 0.0661], ["Si", 0.1667, 0.5, 0.1059], ["Si", 0.3333, 0.8333, 0.1059], ["Si", 0.1667, 1.0, 0.1059], ["Si", 0.3333, 0.3333, 0.1059], ["Si", 0.5, 0.6667, 0.1059], ["Si", 0.5, 0.1667, 0.1059], ["Si", 0.6667, 0.5, 0.1059], ["Si", 0.8333, 0.8333, 0.1059], ["Si", 0.6667, 1.0, 0.1059], ["Si", 0.8333, 0.3333, 0.1059], ["Si", 0.0, 0.6667, 0.1059], ["Si", 0.0, 0.1667, 0.1059], ["C", 0.1667, 0.6667, 0.1192], ["C", 0.3333, 0.0, 0.1192], ["C", 0.1667, 0.1667, 0.1192], ["C", 0.3333, 0.5, 0.1192], ["C", 0.5, 0.8333, 0.1192], ["C", 0.5, 0.3333, 0.1192], ["C", 0.6667, 0.6667, 0.1192], ["C", 0.8333, 0.0, 0.1192], ["C", 0.6667, 0.1667, 0.1192], ["C", 0.8333, 0.5, 0.1192], ["C", 0.0, 0.8333, 0.1192], ["C", 0.0, 0.3333, 0.1192], ["Si", 0.1667, 0.6667, 0.1589], ["Si", 0.3333, 0.0, 0.1589], ["Si", 0.1667, 0.1667, 0.1589], ["Si", 0.3333, 0.5, 0.1589], ["Si", 0.5, 0.8333, 0.1589], ["Si", 0.5, 0.3333, 0.1589], ["Si", 0.6667, 0.6667, 0.1589], ["Si", 0.8333, 0.0, 0.1589], ["Si", 0.6667, 0.1667, 0.1589], ["Si", 0.8333, 0.5, 0.1589], ["Si", 0.0, 0.8333, 0.1589], ["Si", 0.0, 0.3333, 0.1589], ["C", 1.0, 0.5, 0.172], ["C", 0.1667, 0.8333, 0.172], ["C", 0.0, 0.0, 0.172], ["C", 0.1667, 0.3333, 0.172], ["C", 0.3333, 0.6667, 0.172], ["C", 0.3333, 0.1667, 0.172], ["C", 0.5, 0.5, 0.172], ["C", 0.6667, 0.8333, 0.172], ["C", 0.5, 1.0, 0.172], ["C", 0.6667, 0.3333, 0.172], ["C", 0.8333, 0.6667, 0.172], ["C", 0.8333, 0.1667, 0.172], ["Si", 1.0, 0.5, 0.2119], ["Si", 0.1667, 0.8333, 0.2119], ["Si", 0.0, 0.0, 0.2119], ["Si", 0.1667, 0.3333, 0.2119], ["Si", 0.3333, 0.6667, 0.2119], ["Si", 0.3333, 0.1667, 0.2119], ["Si", 0.5, 0.5, 0.2119], ["Si", 0.6667, 0.8333, 0.2119], ["Si", 0.5, 1.0, 0.2119], ["Si", 0.6667, 0.3333, 0.2119], ["Si", 0.8333, 0.6667, 0.2119], ["Si", 0.8333, 0.1667, 0.2119], ["C", 0.1667, 0.6667, 0.2251], ["C", 0.3333, 0.0, 0.2251], ["C", 0.1667, 0.1667, 0.2251], ["C", 0.3333, 0.5, 0.2251], ["C", 0.5, 0.8333, 0.2251], ["C", 0.5, 0.3333, 0.2251], ["C", 0.6667, 0.6667, 0.2251], ["C", 0.8333, 0.0, 0.2251], ["C", 0.6667, 0.1667, 0.2251], ["C", 0.8333, 0.5, 0.2251], ["C", 0.0, 0.8333, 0.2251], ["C", 0.0, 0.3333, 0.2251], ["H", 0.1667, 0.6667, 0.2476], ["H", 0.3333, 0.0, 0.2476], ["H", 0.1667, 0.1667, 0.2476], ["H", 0.3333, 0.5, 0.2476], ["H", 0.5, 0.8333, 0.2476], ["H", 0.5, 0.3333, 0.2476], ["H", 0.6667, 0.6667, 0.2476], ["H", 0.8333, 0.0, 0.2476], ["H", 0.6667, 0.1667, 0.2476], ["H", 0.8333, 0.5, 0.2476], ["H", 0.0, 0.8333, 0.2476], ["H", 0.0, 0.3333, 0.2476], ["O", 0.3454, 0.4949, 0.735], ["O", 0.1554, 0.8248, 0.9648], ["O", 0.0103, 0.5756, 0.8571], ["O", 0.3485, 0.1784, 0.9628], ["Dy", 0.9794, 0.6991, 0.6358], ["Dy", 0.8425, 0.3588, 0.8682], ["O", 0.7402, 0.5752, 0.6669], ["Dy", 0.9806, 0.2312, 0.8055], ["Y", 0.5398, 0.4775, 0.7464], ["O", 0.7289, 0.4911, 0.8658], ["O", 0.2702, 0.716, 0.7277], ["Y", 0.7026, 0.0444, 0.6401], ["O", 0.0918, 0.779, 0.9082], ["O", 0.9244, 0.6852, 0.7174], ["O", 0.776, 0.0243, 0.802], ["O", 0.8485, 0.1744, 0.6105], ["O", 0.1493, 0.6877, 0.779], ["O", 0.69, 0.2692, 0.8292], ["Y", 0.463, 0.6303, 0.8099], ["O", 0.6721, 0.3211, 0.6106], ["Y", 0.1592, 0.8041, 0.6998], ["O", 0.4743, 0.4926, 0.9673], ["O", 0.0967, 0.0953, 0.8021], ["Y", 0.5756, 0.3883, 0.6392], ["O", 0.3371, 0.317, 0.8546], ["O", 0.695, 0.0803, 0.7316], ["O", 0.6665, 0.8554, 0.6107], ["O", 0.2785, 0.5834, 0.8349], ["O", 0.6515, 0.6757, 0.8356], ["Y", 0.9724, 0.2902, 0.9359], ["O", 0.6249, 0.3406, 0.7222], ["Dy", 0.6647, 0.5853, 0.942], ["O", 0.1666, 0.3286, 0.6122], ["O", 0.0005, 0.4882, 0.9644], ["Dy", 0.3093, 0.3414, 0.9349], ["O", 0.0055, 0.5199, 0.6119], ["O", 0.0441, 0.5957, 0.6704], ["O", 0.4467, 0.1998, 0.6658], ["O", 0.1567, 0.3396, 0.9659], ["O", 0.0402, 0.2434, 0.6671], ["Y", 0.5092, 0.6752, 0.6361], ["Y", 0.8347, 0.4722, 0.6945], ["Y", 0.1287, 0.141, 0.6398], ["O", 0.9382, 0.3965, 0.7246], ["O", 0.8023, 0.6475, 0.6096], ["Y", 0.9128, 0.1885, 0.7066], ["O", 0.8012, 0.7412, 0.9104], ["O", 0.9072, 0.9845, 0.7187], ["O", 0.8106, 0.1373, 0.9667], ["O", 0.3264, 0.9457, 0.8231], ["O", 0.1725, 0.8358, 0.6105], ["O", 0.5009, 0.8132, 0.7818], ["Dy", 0.1351, 0.4818, 0.7504], ["O", 0.0515, 0.2383, 0.7508], ["O", 0.3275, 0.1667, 0.6129], ["Y", 0.7118, 0.9128, 0.7563], ["O", 0.3805, 0.5234, 0.9022], ["Y", 0.9296, 0.7125, 0.875], ["Dy", 0.2331, 0.0945, 0.8359], ["O", 0.6337, 0.7069, 0.7284], ["Y", 0.3364, 0.9924, 0.6407], ["Dy", 0.0023, 0.864, 0.9389], ["O", 0.4959, 0.4965, 0.6113], ["Dy", 0.6975, 0.4861, 0.8164], ["Y", 0.5497, 0.2098, 0.9368], ["Dy", 0.5419, 0.1295, 0.6996], ["Y", 0.4274, 0.681, 0.705], ["O", 0.9906, 0.9884, 0.6112], ["O", 0.9795, 0.2797, 0.8492], ["Dy", 0.1309, 0.4679, 0.6438], ["O", 0.9524, 0.3869, 0.7832], ["O", 0.8845, 0.8588, 0.7711], ["Dy", 0.9458, 0.6857, 0.7656], ["O", 0.6723, 0.8101, 0.9651], ["O", 0.5101, 0.003, 0.613], ["O", 0.333, 0.6816, 0.9635], ["O", 0.2049, 0.9475, 0.7394], ["O", 0.003, 0.0206, 0.9661], ["O", 0.04, 0.4599, 0.9052], ["O", 0.3393, 0.5612, 0.6674], ["Y", 0.572, 0.0502, 0.8143], ["O", 0.5321, 0.1064, 0.7749], ["Y", 0.0774, 0.0522, 0.7532], ["Y", 0.18, 0.4103, 0.8742], ["Y", 0.7969, 0.782, 0.6946], ["Dy", 0.1575, 0.654, 0.9351], ["Y", 0.5261, 0.4899, 0.8754], ["O", 0.743, 0.4894, 0.7702], ["Y", 0.3413, 0.8804, 0.7631], ["O", 0.1143, 0.2459, 0.9097], ["O", 0.6426, 0.831, 0.6711], ["O", 0.3873, 0.9143, 0.6807], ["Y", 0.6522, 0.9663, 0.9406], ["O", 0.5299, 0.3785, 0.9155], ["O", 0.324, 0.6536, 0.6121], ["Dy", 0.874, 0.8726, 0.8179], ["O", 0.9144, 0.688, 0.8128], ["O", 0.1046, 0.9108, 0.6635], ["O", 0.8548, 0.6807, 0.967], ["O", 0.5002, 0.4696, 0.7911], ["Dy", 0.1571, 0.6959, 0.8251], ["O", 0.0314, 0.9245, 0.8522], ["O", 0.7413, 0.2109, 0.6763], ["Y", 0.7464, 0.2896, 0.7583], ["O", 0.6749, 0.3678, 0.966], ["O", 0.5088, 0.0123, 0.9638], ["O", 0.7154, 0.1673, 0.9141]]}, "structure_after_r2scan": {"lattice_angstrom": [[9.228, 5.328, 0.0], [-9.228, 5.328, 0.0], [0.0, 0.0, 47.539]], "sites_fractional": [["Si", 0.9999, 0.5015, 0.577], ["Si", 0.1662, 0.8316, 0.5758], ["Si", 0.9958, 0.9944, 0.5766], ["Si", 0.1666, 0.3307, 0.5768], ["Si", 0.3298, 0.6631, 0.5773], ["Si", 0.3326, 0.1655, 0.5777], ["Si", 0.4989, 0.4978, 0.576], ["Si", 0.6678, 0.8375, 0.5759], ["Si", 0.5028, 0.9995, 0.5774], ["Si", 0.6702, 0.3303, 0.5765], ["Si", 0.8261, 0.6625, 0.5759], ["Si", 0.8386, 0.1691, 0.576], ["C", 0.1668, 0.666, 0.5632], ["C", 0.3351, 0.0005, 0.5644], ["C", 0.1657, 0.1636, 0.564], ["C", 0.3323, 0.4979, 0.5636], ["C", 0.4973, 0.8314, 0.5638], ["C", 0.5005, 0.3311, 0.5641], ["C", 0.663, 0.6672, 0.5631], ["C", 0.8343, 0.0005, 0.5627], ["C", 0.6681, 0.1641, 0.5633], ["C", 0.8329, 0.4985, 0.5631], ["C", 0.9978, 0.8297, 0.5633], ["C", 0.003, 0.3361, 0.5635], ["Si", 0.1667, 0.6663, 0.5236], ["Si", 0.334, 0.0004, 0.524], ["Si", 0.1665, 0.1661, 0.5239], ["Si", 0.333, 0.4997, 0.5237], ["Si", 0.4991, 0.8329, 0.5238], ["Si", 0.4998, 0.3327, 0.5239], ["Si", 0.6658, 0.6668, 0.5235], ["Si", 0.8335, 0.0, 0.5234], ["Si", 0.6668, 0.1659, 0.5237], ["Si", 0.8335, 0.4996, 0.5236], ["Si", 0.9994, 0.8325, 0.5236], ["Si", 0.0007, 0.3341, 0.5237], ["C", 0.1667, 0.5, 0.5104], ["C", 0.3333, 0.8333, 0.5104], ["C", 0.1667, 1.0, 0.5104], ["C", 0.3333, 0.3333, 0.5104], ["C", 0.5, 0.6667, 0.5104], ["C", 0.5, 0.1667, 0.5104], ["C", 0.6667, 0.5, 0.5104], ["C", 0.8333, 0.8333, 0.5104], ["C", 0.6667, 1.0, 0.5104], ["C", 0.8333, 0.3333, 0.5104], ["C", 0.0, 0.6667, 0.5104], ["C", 0.0, 0.1667, 0.5104], ["Si", 0.1667, 0.5, 0.4705], ["Si", 0.3333, 0.8333, 0.4705], ["Si", 0.1667, 1.0, 0.4705], ["Si", 0.3333, 0.3333, 0.4705], ["Si", 0.5, 0.6667, 0.4705], ["Si", 0.5, 0.1667, 0.4705], ["Si", 0.6667, 0.5, 0.4705], ["Si", 0.8333, 0.8333, 0.4705], ["Si", 0.6667, 1.0, 0.4705], ["Si", 0.8333, 0.3333, 0.4705], ["Si", 0.0, 0.6667, 0.4705], ["Si", 0.0, 0.1667, 0.4705], ["C", 0.1667, 0.6667, 0.4573], ["C", 0.3333, 0.0, 0.4573], ["C", 0.1667, 0.1667, 0.4573], ["C", 0.3333, 0.5, 0.4573], ["C", 0.5, 0.8333, 0.4573], ["C", 0.5, 0.3333, 0.4573], ["C", 0.6667, 0.6667, 0.4573], ["C", 0.8333, 0.0, 0.4573], ["C", 0.6667, 0.1667, 0.4573], ["C", 0.8333, 0.5, 0.4573], ["C", 0.0, 0.8333, 0.4573], ["C", 0.0, 0.3333, 0.4573], ["Si", 0.1667, 0.6667, 0.4176], ["Si", 0.3333, 0.0, 0.4176], ["Si", 0.1667, 0.1667, 0.4176], ["Si", 0.3333, 0.5, 0.4176], ["Si", 0.5, 0.8333, 0.4176], ["Si", 0.5, 0.3333, 0.4176], ["Si", 0.6667, 0.6667, 0.4176], ["Si", 0.8333, 0.0, 0.4176], ["Si", 0.6667, 0.1667, 0.4176], ["Si", 0.8333, 0.5, 0.4176], ["Si", 0.0, 0.8333, 0.4176], ["Si", 0.0, 0.3333, 0.4176], ["C", 1.0, 0.5, 0.4044], ["C", 0.1667, 0.8333, 0.4044], ["C", 0.0, 0.0, 0.4044], ["C", 0.1667, 0.3333, 0.4044], ["C", 0.3333, 0.6667, 0.4044], ["C", 0.3333, 0.1667, 0.4044], ["C", 0.5, 0.5, 0.4044], ["C", 0.6667, 0.8333, 0.4044], ["C", 0.5, 1.0, 0.4044], ["C", 0.6667, 0.3333, 0.4044], ["C", 0.8333, 0.6667, 0.4044], ["C", 0.8333, 0.1667, 0.4044], ["Si", 1.0, 0.5, 0.3646], ["Si", 0.1667, 0.8333, 0.3646], ["Si", 0.0, 0.0, 0.3646], ["Si", 0.1667, 0.3333, 0.3646], ["Si", 0.3333, 0.6667, 0.3646], ["Si", 0.3333, 0.1667, 0.3646], ["Si", 0.5, 0.5, 0.3646], ["Si", 0.6667, 0.8333, 0.3646], ["Si", 0.5, 1.0, 0.3646], ["Si", 0.6667, 0.3333, 0.3646], ["Si", 0.8333, 0.6667, 0.3646], ["Si", 0.8333, 0.1667, 0.3646], ["C", 0.1667, 0.6667, 0.3513], ["C", 0.3333, 0.0, 0.3513], ["C", 0.1667, 0.1667, 0.3513], ["C", 0.3333, 0.5, 0.3513], ["C", 0.5, 0.8333, 0.3513], ["C", 0.5, 0.3333, 0.3513], ["C", 0.6667, 0.6667, 0.3513], ["C", 0.8333, 0.0, 0.3513], ["C", 0.6667, 0.1667, 0.3513], ["C", 0.8333, 0.5, 0.3513], ["C", 0.0, 0.8333, 0.3513], ["C", 0.0, 0.3333, 0.3513], ["H", 0.1667, 0.6667, 0.3288], ["H", 0.3333, 0.0, 0.3288], ["H", 0.1667, 0.1667, 0.3288], ["H", 0.3333, 0.5, 0.3288], ["H", 0.5, 0.8333, 0.3288], ["H", 0.5, 0.3333, 0.3288], ["H", 0.6667, 0.6667, 0.3288], ["H", 0.8333, 0.0, 0.3288], ["H", 0.6667, 0.1667, 0.3288], ["H", 0.8333, 0.5, 0.3288], ["H", 0.0, 0.8333, 0.3288], ["H", 0.0, 0.3333, 0.3288], ["Si", 0.9996, 0.4984, 0.0], ["Si", 0.1649, 0.8331, 1.0], ["Si", 0.0014, 0.0065, 0.9997], ["Si", 0.1652, 0.3359, 0.0003], ["Si", 0.3354, 0.6701, 0.9982], ["Si", 0.3338, 0.1688, 0.9979], ["Si", 0.4934, 0.4986, 0.0005], ["Si", 0.6693, 0.8282, 0.9997], ["Si", 0.4991, 0.0004, 0.9996], ["Si", 0.6689, 0.3413, 0.0002], ["Si", 0.8402, 0.6709, 0.0017], ["Si", 0.8273, 0.1606, 0.0012], ["C", 0.167, 0.6669, 0.0127], ["C", 0.333, 0.0012, 0.0119], ["C", 0.1696, 0.1705, 0.0126], ["C", 0.331, 0.5029, 0.0133], ["C", 0.5031, 0.8351, 0.0121], ["C", 0.4986, 0.3337, 0.0128], ["C", 0.6665, 0.6627, 0.0131], ["C", 0.8318, 0.9975, 0.0136], ["C", 0.6643, 0.1695, 0.0127], ["C", 0.8361, 0.5022, 0.0137], ["C", 0.0026, 0.8392, 0.0137], ["C", 0.9959, 0.3299, 0.0131], ["Si", 0.1668, 0.6665, 0.0526], ["Si", 0.3332, 0.0004, 0.0524], ["Si", 0.1677, 0.1673, 0.0525], ["Si", 0.3327, 0.5007, 0.0528], ["Si", 0.5004, 0.8335, 0.0524], ["Si", 0.4992, 0.333, 0.0527], ["Si", 0.6664, 0.6658, 0.053], ["Si", 0.833, 0.9992, 0.0531], ["Si", 0.6659, 0.1672, 0.0528], ["Si", 0.8339, 0.5002, 0.0532], ["Si", 0.0007, 0.8347, 0.0531], ["Si", 0.9992, 0.3326, 0.053], ["C", 0.1667, 0.5, 0.0661], ["C", 0.3333, 0.8333, 0.0661], ["C", 0.1667, 1.0, 0.0661], ["C", 0.3333, 0.3333, 0.0661], ["C", 0.5, 0.6667, 0.0661], ["C", 0.5, 0.1667, 0.0661], ["C", 0.6667, 0.5, 0.0661], ["C", 0.8333, 0.8333, 0.0661], ["C", 0.6667, 1.0, 0.0661], ["C", 0.8333, 0.3333, 0.0661], ["C", 0.0, 0.6667, 0.0661], ["C", 0.0, 0.1667, 0.0661], ["Si", 0.1667, 0.5, 0.1059], ["Si", 0.3333, 0.8333, 0.1059], ["Si", 0.1667, 1.0, 0.1059], ["Si", 0.3333, 0.3333, 0.1059], ["Si", 0.5, 0.6667, 0.1059], ["Si", 0.5, 0.1667, 0.1059], ["Si", 0.6667, 0.5, 0.1059], ["Si", 0.8333, 0.8333, 0.1059], ["Si", 0.6667, 1.0, 0.1059], ["Si", 0.8333, 0.3333, 0.1059], ["Si", 0.0, 0.6667, 0.1059], ["Si", 0.0, 0.1667, 0.1059], ["C", 0.1667, 0.6667, 0.1192], ["C", 0.3333, 0.0, 0.1192], ["C", 0.1667, 0.1667, 0.1192], ["C", 0.3333, 0.5, 0.1192], ["C", 0.5, 0.8333, 0.1192], ["C", 0.5, 0.3333, 0.1192], ["C", 0.6667, 0.6667, 0.1192], ["C", 0.8333, 0.0, 0.1192], ["C", 0.6667, 0.1667, 0.1192], ["C", 0.8333, 0.5, 0.1192], ["C", 0.0, 0.8333, 0.1192], ["C", 0.0, 0.3333, 0.1192], ["Si", 0.1667, 0.6667, 0.1589], ["Si", 0.3333, 0.0, 0.1589], ["Si", 0.1667, 0.1667, 0.1589], ["Si", 0.3333, 0.5, 0.1589], ["Si", 0.5, 0.8333, 0.1589], ["Si", 0.5, 0.3333, 0.1589], ["Si", 0.6667, 0.6667, 0.1589], ["Si", 0.8333, 0.0, 0.1589], ["Si", 0.6667, 0.1667, 0.1589], ["Si", 0.8333, 0.5, 0.1589], ["Si", 0.0, 0.8333, 0.1589], ["Si", 0.0, 0.3333, 0.1589], ["C", 1.0, 0.5, 0.172], ["C", 0.1667, 0.8333, 0.172], ["C", 0.0, 0.0, 0.172], ["C", 0.1667, 0.3333, 0.172], ["C", 0.3333, 0.6667, 0.172], ["C", 0.3333, 0.1667, 0.172], ["C", 0.5, 0.5, 0.172], ["C", 0.6667, 0.8333, 0.172], ["C", 0.5, 1.0, 0.172], ["C", 0.6667, 0.3333, 0.172], ["C", 0.8333, 0.6667, 0.172], ["C", 0.8333, 0.1667, 0.172], ["Si", 1.0, 0.5, 0.2119], ["Si", 0.1667, 0.8333, 0.2119], ["Si", 0.0, 0.0, 0.2119], ["Si", 0.1667, 0.3333, 0.2119], ["Si", 0.3333, 0.6667, 0.2119], ["Si", 0.3333, 0.1667, 0.2119], ["Si", 0.5, 0.5, 0.2119], ["Si", 0.6667, 0.8333, 0.2119], ["Si", 0.5, 1.0, 0.2119], ["Si", 0.6667, 0.3333, 0.2119], ["Si", 0.8333, 0.6667, 0.2119], ["Si", 0.8333, 0.1667, 0.2119], ["C", 0.1667, 0.6667, 0.2251], ["C", 0.3333, 0.0, 0.2251], ["C", 0.1667, 0.1667, 0.2251], ["C", 0.3333, 0.5, 0.2251], ["C", 0.5, 0.8333, 0.2251], ["C", 0.5, 0.3333, 0.2251], ["C", 0.6667, 0.6667, 0.2251], ["C", 0.8333, 0.0, 0.2251], ["C", 0.6667, 0.1667, 0.2251], ["C", 0.8333, 0.5, 0.2251], ["C", 0.0, 0.8333, 0.2251], ["C", 0.0, 0.3333, 0.2251], ["H", 0.1667, 0.6667, 0.2476], ["H", 0.3333, 0.0, 0.2476], ["H", 0.1667, 0.1667, 0.2476], ["H", 0.3333, 0.5, 0.2476], ["H", 0.5, 0.8333, 0.2476], ["H", 0.5, 0.3333, 0.2476], ["H", 0.6667, 0.6667, 0.2476], ["H", 0.8333, 0.0, 0.2476], ["H", 0.6667, 0.1667, 0.2476], ["H", 0.8333, 0.5, 0.2476], ["H", 0.0, 0.8333, 0.2476], ["H", 0.0, 0.3333, 0.2476], ["O", 0.3475, 0.4755, 0.7345], ["O", 0.1548, 0.8267, 0.9655], ["O", 0.0137, 0.5324, 0.8577], ["O", 0.345, 0.1782, 0.9627], ["Dy", 0.9777, 0.6843, 0.6356], ["Dy", 0.8094, 0.3122, 0.8682], ["O", 0.7377, 0.5536, 0.6667], ["Dy", 0.9811, 0.2067, 0.8088], ["Y", 0.5387, 0.4519, 0.7442], ["O", 0.7329, 0.4706, 0.8648], ["O", 0.2766, 0.6998, 0.7272], ["Y", 0.7056, 0.0413, 0.6385], ["O", 0.1128, 0.7882, 0.9087], ["O", 0.9195, 0.6586, 0.7165], ["O", 0.7784, 0.001, 0.8018], ["O", 0.8517, 0.1757, 0.6102], ["O", 0.1341, 0.6505, 0.7756], ["O", 0.683, 0.2328, 0.8286], ["Y", 0.4529, 0.597, 0.8071], ["O", 0.6744, 0.3217, 0.6106], ["Y", 0.157, 0.7809, 0.6993], ["O", 0.4789, 0.4954, 0.966], ["O", 0.0946, 0.0697, 0.8024], ["Y", 0.5635, 0.3721, 0.6387], ["O", 0.3949, 0.2735, 0.8474], ["O", 0.6978, 0.0578, 0.7312], ["O", 0.6667, 0.8529, 0.6105], ["O", 0.2528, 0.5322, 0.829], ["O", 0.642, 0.6446, 0.8329], ["Y", 0.9731, 0.2956, 0.9379], ["O", 0.6248, 0.3148, 0.7216], ["Dy", 0.6709, 0.5638, 0.9418], ["O", 0.1676, 0.3239, 0.6117], ["O", 0.9996, 0.4898, 0.9655], ["Dy", 0.3074, 0.344, 0.9338], ["O", 0.0071, 0.515, 0.6116], ["O", 0.0439, 0.5787, 0.6703], ["O", 0.4526, 0.1826, 0.6662], ["O", 0.1596, 0.342, 0.9659], ["O", 0.0391, 0.2336, 0.6666], ["Y", 0.5102, 0.6711, 0.6355], ["Y", 0.8319, 0.4465, 0.6928], ["Y", 0.1295, 0.1379, 0.6386], ["O", 0.9368, 0.3761, 0.7246], ["O", 0.8064, 0.6519, 0.6097], ["Y", 0.9154, 0.1672, 0.7065], ["O", 0.8118, 0.7171, 0.9099], ["O", 0.903, 0.9591, 0.7195], ["O", 0.8069, 0.1384, 0.9666], ["O", 0.3161, 0.8971, 0.8167], ["O", 0.1673, 0.8308, 0.6104], ["O", 0.5016, 0.7903, 0.7816], ["Dy", 0.1337, 0.4572, 0.7497], ["O", 0.0572, 0.2182, 0.7477], ["O", 0.3306, 0.1644, 0.6133], ["Y", 0.7132, 0.8877, 0.7554], ["O", 0.3706, 0.5034, 0.8962], ["Y", 0.9446, 0.6826, 0.8771], ["Dy", 0.2411, 0.0553, 0.8321], ["O", 0.6359, 0.6826, 0.7278], ["Y", 0.3326, 0.9797, 0.6407], ["Dy", 0.0019, 0.8594, 0.9388], ["O", 0.4968, 0.4935, 0.6111], ["Dy", 0.6785, 0.4474, 0.8156], ["Y", 0.536, 0.1967, 0.9375], ["Dy", 0.5433, 0.1052, 0.6991], ["Y", 0.4309, 0.6614, 0.7044], ["O", 0.9892, 0.9868, 0.6109], ["O", 0.9641, 0.2466, 0.8521], ["Dy", 0.1328, 0.4595, 0.6429], ["O", 0.9521, 0.3542, 0.7837], ["O", 0.8813, 0.8312, 0.7718], ["Dy", 0.9358, 0.6576, 0.7636], ["O", 0.6759, 0.8149, 0.965], ["O", 0.5102, 0.0009, 0.6129], ["O", 0.3393, 0.681, 0.9639], ["O", 0.1939, 0.9175, 0.7408], ["O", 0.0028, 0.018, 0.9656], ["O", 0.0375, 0.4712, 0.9088], ["O", 0.341, 0.5444, 0.6666], ["Y", 0.572, 0.0136, 0.812], ["O", 0.5321, 0.0805, 0.774], ["Y", 0.0743, 0.0293, 0.7535], ["Y", 0.1537, 0.4229, 0.8753], ["Y", 0.7992, 0.7614, 0.6934], ["Dy", 0.1618, 0.6587, 0.9384], ["Y", 0.5216, 0.4583, 0.8731], ["O", 0.7368, 0.459, 0.7698], ["Y", 0.3329, 0.8527, 0.7639], ["O", 0.107, 0.2526, 0.9096], ["O", 0.6414, 0.8116, 0.6721], ["O", 0.3828, 0.8945, 0.6796], ["Y", 0.6521, 0.9652, 0.9407], ["O", 0.5215, 0.3645, 0.9149], ["O", 0.3241, 0.651, 0.6121], ["Dy", 0.8708, 0.836, 0.8183], ["O", 0.9072, 0.6489, 0.8117], ["O", 0.0997, 0.8898, 0.6645], ["O", 0.8573, 0.6792, 0.9671], ["O", 0.4951, 0.4429, 0.7884], ["Dy", 0.1313, 0.6501, 0.8213], ["O", 0.04, 0.8814, 0.85], ["O", 0.7434, 0.1931, 0.6766], ["Y", 0.7476, 0.2644, 0.7577], ["O", 0.6728, 0.3624, 0.9653], ["O", 0.5062, 0.0071, 0.9641], ["O", 0.7027, 0.1592, 0.9115]]}, "definitions": "The barrier for holes is the channel's valence edge less the insulator's, and that for electrons is the insulator's conduction edge less the channel's. By our own rule, the glass's valence edge passes over one filled level for every 20 anions, which in oxides usually puts it 0.2 to 0.7 eV under the highest, and with nitrogen can put it further. Its conduction edge passes over up to as many empty levels that are spread over fewer than ten atoms.", "notes_on_the_results": {"caveats": ["Half or more of this design's stacks partly crystallised, so its mean barriers aren't those of a wholly amorphous insulator."]}, "run_times": ["r²SCAN and HSE06 on the channel's crystal in our DFT code (8 atoms): 8 s on 16 vCPUs (Intel Xeon).", "melt, quench and vibrations of the glass with PET-MAD, 6 runs (100 atoms): 1,323 to 1,391 s each on 4 vCPUs (AMD EPYC, Intel Xeon).", "r²SCAN relaxation of the glass in our DFT code, 6 runs (100 atoms): 88 to 778 s each on 16 vCPUs (AMD EPYC, Intel Xeon).", "levels of the glass in our DFT code, once with HSE06 and twice with dielectric-dependent PBE0, 6 runs (100 atoms): 237 to 447 s each on 16 vCPUs (AMD EPYC, Intel Xeon).", "melt and quench of the insulator on the channel with PET-MAD, 10 runs (275 atoms): 742 to 2,177 s each on 16 vCPUs (AMD EPYC, Intel Xeon).", "r²SCAN relaxation of the stack in our DFT code, 10 runs (371 atoms): 262 to 1,004 s each on 16 vCPUs (AMD EPYC, Intel Xeon)."]}